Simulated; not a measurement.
{"step": "C2H2* → CHC* + H*", "face": "IrAl(110)", "about": "Part of a network of reactions for the thermal atomic layer deposition of IrAl on itself. The slab was cut from the crystal at rev-vdW-DF2's lattice (a = 3.006 Å), and is 6.5 Å thick, with its lowest 50% of atoms held and Al and Ir outermost. In rev-vdW-DF2 it had the lowest surface energy, by only 1 to 3%, of 8 endings of 5 low-index faces that aren't polar, each in its smallest cell, at chemical potentials midway between those of the film's equilibria with its two neighbouring solids. In rev-vdW-DF2's tests of this slab with Cl, CO and an adatom, a finer k-mesh than the energies' moved an energy of adsorption by up to 0.04 eV (2.2%), a wider cell (where the site was the same) by 0.02 eV (1.0%), and more held layers by 0.08 eV (4.1%), where the percentages are of those energies' mean size.", "method": "Plane-wave PAW DFT in our DFT code. rev-vdW-DF2 made the structures and vibrations, from starts that learned potentials proposed, and r²SCAN+rVV10, optB88-vdW and RPBE are single points on those structures. optB88-vdW is close kin to rev-vdW-DF2, so their agreement shows little, and RPBE has no dispersion, so it binds large fragments too weakly. A star marks what is adsorbed. Each fragment is alone in its cell on a clean face, where a film that grows is crowded and rough. Energies are electronic, with no zero-point energy unless they say so. The slab is Al32Ir32, with its lowest 32 atoms held, in a cell of 1.02 nm² by 22.5 Å, with a dipole correction. Its k-mesh is 2×2 shifted for structures and 3×3 for energies, which are extrapolated from a Gaussian smearing of 0.2 eV. Each energy had a search for lower electronic states. rev-vdW-DF2's also tested for a magnet, and the other methods have spin only where it found one. Wavenumbers are with the slab held still, so by the reduced mass the stretch of a bond to one of its atoms is too low, by up to about half where that atom is much the lighter. Reactants and products are each at their lowest found, and apart, from runs that aren't among those timed here. Free molecules and solids were relaxed in rev-vdW-DF2 too, in cells and meshes of their own, and each method has one cutoff for them and the slab. Atoms count as bonded within 1.22 times the sum of their covalent radii plus 0.1 Å, and hollows of different stacking aren't told apart.", "search": "The learned potential PET-MAD began 18 scans and 40 guesses with the bonds half made, and refined the lowest, which it also tried at 24 other places. Another learned potential climbed from 32 copies of the lowest tops. DFT tried 3 of the lowest paths, and a lower one may exist. Moves between sites and conformers are taken to be faster than the step. One calculator jumped between all these structures, which is the likely cause of any warning on its trajectory's energy.", "known_errors": ["Against 15 barriers of small molecules on Ru, Rh, Ir and NiAl, derived from measurements (three are those of functionals that match molecular beams, one of them RPBE), the mean absolute error was 0.41 eV (46% of the mean size) in rev-vdW-DF2, 0.50 (55%) in r²SCAN+rVV10, 0.35 (39%) in optB88-vdW and 0.16 (18%) in RPBE. On average rev-vdW-DF2 put the 7 from the gas 0.56 eV (77%) too low, the 5 splittings on the surface 0.29 eV (31%) too low and the 3 recombinations 0.28 eV (22%) too high. In rev-vdW-DF2, 29 differences between them of over 0.2 eV (0.87 on average) were 58% off, and 86% had the right sign. So rev-vdW-DF2 missed our pass mark (0.2 eV and 25%, with differences under 50% off and 85% right in sign). RPBE met it. Trends between faces are barely tested. No measured case had a halogen, a precursor or a large ligand, or was on Mo or a silicide.", "A random 162 steps were searched again on PET-MAD alone, about three times as hard and from another seed. In rev-vdW-DF2 its top was over 0.1 eV lower (about 14% of a typical barrier) in 24, and that much higher in 11. Only 10 of the lower ones were converged saddles that lead to the products, and those were at most 0.5 eV lower.", "As a test of the program alone, VASP made r²SCAN+rVV10 single points on the same structures for 1099 steps of smaller fragments without spin. Its barriers differed from our DFT code's by a mean 0.004 eV (0.6% of their mean size), and by at most 0.03."], "outcome": "The top is a saddle that was converged on DFT's forces, with a negative curvature along its mode. DFT relaxations from its two sides gave the structures before and after it. Those could stop at 0.05 eV/Å, so either may be a shelf and no true minimum.", "top_above_the_reactants_eV": {"rev-vdW-DF2": 1.67, "r²SCAN+rVV10": 1.72, "optB88-vdW": 1.74, "RPBE": 1.69, "range": "0.07 eV, 4% of their mean size (0.07 eV without RPBE)"}, "top_above_the_free_molecule_eV": {"rev-vdW-DF2": -1.08, "r²SCAN+rVV10": -1.38, "optB88-vdW": -0.86, "RPBE": -0.38, "range": "1.00 eV, 108% of their mean size (0.52 eV without RPBE)", "signs": "agree"}, "reaction_energy_eV": {"rev-vdW-DF2": 0.52, "r²SCAN+rVV10": 0.47, "optB88-vdW": 0.55, "RPBE": 0.57, "range": "0.10 eV, 19% of their mean size (0.08 eV without RPBE)", "signs": "agree"}, "rates": {"about": "By transition-state theory, at kT/h over the highest in free energy of the top and the two sides, with no tunnelling, diffusion or count of equivalent paths. Where two fragments meet, a constant is per site, and is to be multiplied by both coverages. The adsorbate's atoms vibrate harmonically on a rigid slab, with imaginary modes and those under 50 cm⁻¹ raised to that, which understates the entropy of what is loosely bound.", "°C": [200, 300, 400], "forward": {"rev-vdW-DF2_zero_point_change_to_the_top_eV": -0.19, "rev-vdW-DF2_prefactor_over_the_top_at_300_°C_per_s": "3.7e+13", "log10_rate_constant_per_s": {"rev-vdW-DF2": [-2.4, 0.5, 2.6], "r²SCAN+rVV10": [-2.9, 0.1, 2.2], "optB88-vdW": [-3.1, -0.1, 2.0], "RPBE": [-2.6, 0.3, 2.4], "range": [0.7, 0.6, 0.6], "range_without_RPBE": [0.7, 0.6, 0.6]}}, "backward": {"rev-vdW-DF2_zero_point_change_to_the_top_eV": -0.04, "rev-vdW-DF2_prefactor_over_the_top_at_300_°C_per_s": "8.9e+12", "log10_rate_constant_per_s": {"rev-vdW-DF2": [1.0, 3.1, 4.6], "r²SCAN+rVV10": [0.0, 2.3, 3.9], "optB88-vdW": [0.6, 2.8, 4.4], "RPBE": [1.3, 3.4, 4.9], "range": [1.3, 1.1, 1.0], "range_without_RPBE": [1.0, 0.8, 0.7]}}, "from_the_gas": {"about": "Of an ideal gas that is trapped at every collision, and then either leaves or takes this step, on 15 sites a nm².", "collisions_per_site_and_s_at_10_Pa": [16000.0, 14000.0, 13000.0], "log10_chance_per_collision": {"rev-vdW-DF2": [0.0, 0.0, 0.0], "r²SCAN+rVV10": [0.0, 0.0, 0.0], "optB88-vdW": [0.0, 0.0, 0.0], "RPBE": [0.0, -0.1, -0.2], "range": [0.0, 0.1, 0.2], "range_without_RPBE": [0.0, 0.0, 0.0]}}}, "in_rev-vdW-DF2": {"apart": {"C2H2*": "C to 2 Al and 1 Ir (×2)", "CHC*": "C to 2 Al and 1 Ir (×2)", "H*": "H to 1 Ir"}, "along_the_path": {"before": {"eV_against_the_top_on_the_structures_mesh": -1.37, "parting_C3–H4_Å": 1.1, "bonded": "C to 1 Al and 1 Ir (×2)"}, "top": {"eV_against_the_top_on_the_structures_mesh": 0.0, "parting_C3–H4_Å": 1.43, "bonded": "C to 1 Al and 1 Ir; C to 1 Al and 2 Ir; H to 1 Ir"}, "after": {"eV_against_the_top_on_the_structures_mesh": -0.58, "parting_C3–H4_Å": 2.39, "bonded": "C to 1 Ir; C to 1 Al and 2 Ir; H to 1 Ir"}}, "at_the_top": {"bonds_to_the_slab_Å": {"C1–Ir(s)": [2.18], "C1–Al(s)": [2.47], "C3–Ir(s)": [1.96, 2.33], "C3–Al(s)": [2.18], "H4–Ir(s)": [1.73]}, "own_bonds_Å": {"C1–H2": 1.09, "C1–C3": 1.31}, "bader_charge_e": -0.7, "bader_charges_e": {"C1": -0.28, "H2": 0.13, "C3": -0.61, "H4": 0.05}, "work_function_eV": {"clean": 5.22, "with_it": 4.68}, "d_band_centre_of_the_bonded_atoms_when_clean_eV": -1.69, "largest_move_of_a_slab_atom_Å": 0.19, "wavenumbers_cm-1": "907i 123 263 293 377 464 549 635 865 1577 1761 3165", "structure_Å": "C1 0.00 0.00 1.71; H2 -0.58 -0.18 2.61; C3 0.93 0.80 1.26; H4 2.29 1.11 1.60; Al(s) -0.60 1.62 -0.05; Ir(s) 0.53 -1.02 -0.14; Ir(s) 2.19 1.46 -0.08"}}, "notes": ["No barrier was sought between the gas and its adsorbed state."], "run_times": ["a search for a fragment's poses with the learned potential PET-MAD (68 atoms): 102 s on 16 vCPUs (AMD EPYC).", "a search for a step's saddles with the learned potential PET-MAD (68 atoms): 262 s on 16 vCPUs (AMD EPYC).", "rev-vdW-DF2 search for a saddle and its ends in our DFT code, with the learned potential PET-MAD choosing the steps, 2 runs (68 atoms): 608 to 797 s each on 16 vCPUs (Intel Xeon).", "rev-vdW-DF2 relaxation of a slab in our DFT code (64 atoms): 18 s on 16 vCPUs (AMD EPYC).", "rev-vdW-DF2 single point on a slab in our DFT code, with a search for lower electronic states, 3 runs (64 to 68 atoms): 18 to 239 s each on 16 vCPUs (AMD EPYC, Intel Xeon).", "r²SCAN+rVV10 single point on a slab in our DFT code, with a search for lower electronic states, 2 runs (64 to 68 atoms): 67 to 72 s each on 16 vCPUs (AMD EPYC).", "optB88-vdW single point on a slab in our DFT code, with a search for lower electronic states, 2 runs (64 to 68 atoms): 24 to 31 s each on 16 vCPUs (AMD EPYC).", "RPBE single point on a slab in our DFT code, with a search for lower electronic states, 2 runs (64 to 68 atoms): 18 to 67 s each on 16 vCPUs (AMD EPYC, Intel Xeon).", "searches for saddles and their ends with a learned potential, and not DFT (68 atoms): 29 s on one shared H100.", "rev-vdW-DF2 force constants of an adsorbate by finite differences in our DFT code (68 atoms): 273 s on 16 vCPUs (Intel Xeon)."]}